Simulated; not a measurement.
{"formula": "WMoRuRh", "space_group": "Pmmm", "property": "plasma frequency and Fermi velocity", "method": {"name": "r²SCAN", "program": "The DFT code and BoltzTraP2 26.3.1", "known_error": "In our tests on 28 metals, its plasma frequencies missed the measured ones by 13% in the median and were mostly too high, most of all in the magnets Fe and FeSn, at 1.7 and 2.6 times the measured."}, "notes": ["BoltzTraP2 interpolated the bands from 559 irreducible k-points. The sums over the Fermi surface are at 300 K, without spin–orbit coupling. The plasma frequency is Drude's, unscreened. All electrons are taken to have one mean free path λ, which isn't calculated. Correlations that make electrons heavier are left out."], "structure": {"cell": {"a": 3.827, "b": 3.903, "c": 3.909}, "sites": [["W", "1a", 0, 0, 0], ["Mo", "1g", 0, 0.5, 0.5], ["Ru", "1d", 0.5, 0, 0.5], ["Rh", "1f", 0.5, 0.5, 0]], "relaxed_in": "r²SCAN", "starting_structure": "a calculated one from the Alexandria database"}, "values": {"plasma_frequency_eV": 7.79, "rms_fermi_velocity_1e5_m_per_s": 7.04, "resistivity_times_mean_free_path_1e-16_ohm_m2": 6.06, "lowest_plasma_frequency_eV": 7.33, "highest_plasma_frequency_eV": 8.12, "resistivity_times_mean_free_path_along_best_axis_1e-16_ohm_m2": 5.67, "resistivity_times_mean_free_path_along_worst_axis_1e-16_ohm_m2": 6.6}, "ground_state": {"method": "r²SCAN", "program": "dft", "energy_above_hull_meV_per_atom": 82, "magnetic_order": "none"}, "notes_on_the_results": {"notes": ["The plasma frequency is 8.12 eV along c, 7.90 along b and 7.33 along a, with a root mean square of 7.79. On their own k-mesh, these sums have 0.68 states per eV and atom at the Fermi level.", "The resistivity times λ is 5.67 × 10⁻¹⁶ Ω m² along c, 5.97 along b and 6.60 along a, with a harmonic mean of 6.06."]}, "run_times": {"this_property": ["r²SCAN single point with band energies, 3 runs (4 atoms, 686 k-points): from 12 s (bands at 219 k-points) to 16 s (bands at 320 k-points) on 4 vCPUs (AMD EPYC), summing to 44 s.", "BoltzTraP2, band interpolation and Boltzmann transport, 2 runs (4 atoms, 7 bands): 11 s (219 irreducible k-points) and 12 s (559 irreducible k-points) on 4 vCPUs (AMD EPYC).", "Together these used 4.5 vCPU-minutes."]}}